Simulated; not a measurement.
{"formula": "BeTe", "space_group": "F-43m", "property": "doping limits", "method": {"name": "r²SCAN supercells of the charged native defects, at one k-point, corrected for their size, and set against HSE06's band edges", "program": "VASP 6.6.1, with our DFT code for the band edges and the permittivity, and pydefect 0.10.1 for the correction", "known_error": "Where two crystals' limits differed by 0.75 eV or more, the one with the lower value had reached the higher measured carrier density in 26 of 26 p-type pairs, mostly against three oxides, and 36 of 47 n-type ones, and in wide gaps the limits can be too hopeful by 0.7 eV or more."}, "notes": ["The limits are from vacancies of Be and Te; interstitial Be and Te; the antisites Te on Be and Be on Te. Net charges are in brackets, with any spin. With its electrons paired, each is taken at its usual charges, or, if it has none, at growing charges of both signs, up to one that is too great for it, and beyond 4 only as far as its ions' full charges lead. Unpaired electrons are tried where one of those states has a level for them. A listed state needn't be the defect's stable one anywhere in the gap, and at a high charge may include carriers that the host traps beside it. The supercell has 54 atoms, and its images lie 12.0 Å apart. There, at one mean-value k-point, away from Γ, VASP relaxed 32 defect structures with PBEsol, and then, with r²SCAN, each defect's best at each charge that it held. A relaxation stops, often at its first step in the second functional, once it is predicted to gain under 4 meV more in the first or 8 meV in the second, and that gain is counted. One that runs out of steps may have up to 50 meV left. The size correction (after Kumagai and Oba) uses a static permittivity of 8.2.", "A limit is the Fermi level at which the first of these native defects costs nothing, and says nothing of whether a dopant dissolves or is shallow.", "The remaining notes are on the crystal's structure and ground state.", "The gap in r²SCAN is typically 20 to 30% too narrow, by our tests.", "With spin–orbit coupling a gap in r²SCAN is usually too narrow, so it needn't be nearer the real one than the gap without."], "values": {"host_band_gap_eV": 2.7, "p_type_limit_above_valence_band_eV": -0.98, "n_type_limit_below_conduction_band_eV": 0.62, "growth_for_these_limits": "the best for each doping"}, "structure": {"cell": {"a": 5.658}, "sites": [["Be", "4a", 0, 0, 0], ["Te", "4c", 0.25, 0.25, 0.25]], "relaxed_in": "r²SCAN", "starting_structure": "a calculated one from the Materials Project"}, "ground_state": {"method": "r²SCAN", "program": "our DFT code", "energy_above_hull_meV_per_atom": 0, "magnetic_order": "none"}, "notes_on_the_results": {"notes": ["Aligned by the mean electrostatic potential, HSE06's valence-band top lies 0.29 eV below r²SCAN's, and its conduction-band bottom 0.04 eV above r²SCAN's, whose gap is 2.37 eV with the supercell's settings. These values leave out spin–orbit coupling, which narrows the ground state's gap by 0.29 eV. The chemical potentials are bounded by the crystal's competing phases, calculated in our DFT code with r²SCAN at 0 K. Any lower form of its own formula is ignored.", "p-type limit: −0.98 eV, counted from the valence-band top into the gap, and so inside the band. Only with the Fermi level there would interstitial Be (2+) and Te on Be (2+) cost nothing. This is in the growth that favours p-type doping most, with chemical potentials, counted from the elements at 0 K, of −0.84 eV for Be and −0.09 eV for Te.", "In that growth, with the Fermi level at the valence-band top, the formation energies, in the order in which the donors would pin it, are 1.96 eV for interstitial Be (2+), 1.96 eV for Te on Be (2+), 2.13 eV for the Te vacancy (2+), 5.85 eV for Be on Te (4+), 5.47 eV for Be on Te (3+, spin 1/2), 2.25 eV for Te on Be (+, spin 1/2), 5.04 eV for Be on Te (2+), 3.25 eV for the Te vacancy (+, spin 1/2), 3.41 eV for interstitial Be (+, spin 1/2) and 5.34 eV for Be on Te (+, spin 1/2). Where a defect costs more at a greater charge, by these energies it never takes that charge with the Fermi level in the gap. Interstitial Be (2+) has 4 Te at 2.46 to 2.49 Å and 6 Be at 2.91 Å.", "n-type limit: 0.62 eV, counted from the conduction-band bottom into the gap. With the Fermi level there, the Be vacancy (2−) costs nothing. This is in the growth that favours n-type doping most, with chemical potentials, counted from the elements at 0 K, of 0.00 eV for Be and −0.93 eV for Te, in equilibrium with elemental Be.", "In that growth, with the Fermi level at the conduction-band bottom, the formation energies, in the order in which the acceptors would pin it, are −1.23 eV for the Be vacancy (2−), 0.60 eV for the Be vacancy (−, spin 1/2), 3.24 eV for the Te vacancy (3−, spin 1/2), 4.98 eV for Be on Te (4−), 3.89 eV for Be on Te (3−, spin 1/2), 2.87 eV for the Te vacancy (2−), 3.40 eV for Be on Te (2−), 5.68 eV for interstitial Te (2−), 3.71 eV for Be on Te (−, spin 1/2), 4.33 eV for the Te vacancy (−, spin 1/2) and 5.99 eV for interstitial Te (−, spin 1/2). Where a defect costs more at a greater charge, by these energies it never takes that charge with the Fermi level in the gap. Around the Be vacancy (2−), its 4 nearest Te (at first 2.45 Å away) move about 0.05 Å inwards.", "HSE06 often falls short in a gap this wide. DD-RSH-CAM, a hybrid whose exact exchange follows the crystal's screening in r²SCAN, puts the band edges 2.9 eV apart, by our DFT code and without spin–orbit coupling. With its edges in place of HSE06's, the same defects would give a p-type limit of −0.92 eV and an n-type limit of 0.81 eV. In our tests on four oxides and nitrides, published n-type limits lay within about 0.2 eV of DD-RSH-CAM's, and three p-type ones between the two hybrids'.", "Te on Be (4+) and Te on Be (3+) are left out, since each doesn't hold that charge here, and takes electrons from the valence band or from distant atoms. Whether a defect holds a charge was tested only in PBEsol or r²SCAN, so a state that is left out might be held with the Fermi level between r²SCAN's band edge and HSE06's. The p-type limit lies beyond r²SCAN's own band edge, so such a state could pin the Fermi level sooner. A hole or an electron in a wide orbital that is made of a band's own states is taken to move with that band's edge from r²SCAN to HSE06. The formation energies above include that change, which is 0.29 eV for the Be vacancy (−, spin 1/2). Far inside a band, a charge state that wasn't calculated can form first. So may one that the defect doesn't hold at the band's edge. Such a limit can therefore be too hopeful, by up to about 1 eV."]}, "run_times": {"this_property": ["Our DFT code, r²SCAN single point (2 atoms, 6×6×6 k-mesh): 3 s on 4 vCPUs (Intel Xeon).", "Our DFT code, HSE06 single point (2 atoms, 6×6×6 k-mesh): 4 s on 16 vCPUs (Intel Xeon).", "Our DFT code, r²SCAN single point with band energies (2 atoms, 7×7×7 k-mesh, bands at 4 k-points): 6 s on 4 vCPUs (Intel Xeon).", "Our DFT code, r²SCAN DFPT Γ-point phonons, permittivity and Born charges with their ground state (2 atoms, 6×6×6 k-mesh, 6×6×6 k-mesh for the density and further k-points of its own for the field's response): 9 s on 4 vCPUs (Intel Xeon).", "pydefect, finite-size charge corrections, 53 runs: 2 s each on 4 vCPUs, summing to 1.8 min.", "Our DFT code, r²SCAN DFPT permittivity and Born charges with their ground state (2 atoms, 6×6×6 k-mesh, 6×6×6 k-mesh for the density and further k-points of its own for the field's response): 8 s on 4 vCPUs (AMD EPYC).", "Our DFT code, RPA@r²SCAN dielectric matrix at one q-point with its ground state (2 atoms, 2×2×2 k-mesh, 407 empty bands, 150 eV screening cutoff): 3 s on 4 vCPUs (AMD EPYC).", "Our DFT code, DD-RSH-CAM single point (2 atoms, 6×6×6 k-mesh): 4 s on 16 vCPUs (AMD EPYC).", "Its runs, timed or not, include those on the perfect crystal, and any on an element, but not those behind its hull of competing phases."]}}